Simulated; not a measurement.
{"series": "Loss of CF3 from Ga(CF3)Z2 as a radical, in the gas", "what_changes": "the ligand Z, which stays", "about": "These values are gathered from the members' own records, and the series may have further members that aren't given here. A pair of members is compared in the methods that have both. The methods disagree on it if two put it in opposite orders, each by more than any stated margin, and it's otherwise too close to tell if one is within that margin. Signs are counted likewise. A percentage is null where the mean size is within the margin. Agreement between methods doesn't show that they're right.", "quantities": [{"quantity": "the reaction's enthalpy at 298 K, in kJ/mol", "methods_and_checks": ["Single points, in Gaussian bases, on PBE0-D3(BJ) structures, with shared vibrational and spin–orbit terms. CCSD(T) is in a triple-zeta basis, with MP2's correction to quadruple zeta. A member may never have been made. The check that follows covers only the members that are marked as within it. On 36 measured main-group bond enthalpies (nearly all to H, halogens or alkyls, and none of them to Ga or In), ωB97M-V is off by a mean of 10 kJ/mol (3.1%), and passes the marks that were set beforehand."], "members": [{"member": "GaH2(CF3) (Z = H)", "ωB97M-V": 312.6, "PBE0-D3(BJ)": 290.9, "r²SCAN-D4": 284.3, "ωB97M(2)": 312.8, "CCSD(T)": 312.2}, {"member": "GaMe2(CF3) (Z = Me)", "ωB97M-V": 325.1, "PBE0-D3(BJ)": 301.8, "r²SCAN-D4": 295.1, "ωB97M(2)": 324.5, "CCSD(T)": 324.1}, {"member": "Ga(CF3)3 (Z = CF3, trifluoromethyl)", "ωB97M-V": 290.7, "PBE0-D3(BJ)": 269.4, "r²SCAN-D4": 261.6, "ωB97M(2)": 292.2, "CCSD(T)": 292.5}, {"member": "Ga(CF3)Cl2 (Z = Cl)", "ωB97M-V": 280.3, "PBE0-D3(BJ)": 260.0, "r²SCAN-D4": 253.9, "ωB97M(2)": 281.9, "CCSD(T)": 282.8}], "agreement": {"margin": 4.0, "all methods": {"on_each_member's_sign": {"agree": 4, "disagree": 0}, "on_each_pair's_order": {"agree": 6, "disagree": 0}}, "PBE0-D3(BJ) against ωB97M-V": {"on_each_member's_sign": {"agree": 4, "disagree": 0}, "on_each_pair's_order": {"agree": 6, "disagree": 0}, "mean_difference": -21.7, "mean_absolute_difference_as_percent_of_the_mean_size": 7.2, "mean_absolute_difference_in_changes_between_members_as_percent_of_their_mean_size": 6.0}, "r²SCAN-D4 against ωB97M-V": {"on_each_member's_sign": {"agree": 4, "disagree": 0}, "on_each_pair's_order": {"agree": 6, "disagree": 0}, "mean_difference": -28.4, "mean_absolute_difference_as_percent_of_the_mean_size": 9.4, "mean_absolute_difference_in_changes_between_members_as_percent_of_their_mean_size": 7.4}, "ωB97M(2) against ωB97M-V": {"on_each_member's_sign": {"agree": 4, "disagree": 0}, "on_each_pair's_order": {"agree": 6, "disagree": 0}, "mean_difference": 0.675, "mean_absolute_difference_as_percent_of_the_mean_size": 0.3, "mean_absolute_difference_in_changes_between_members_as_percent_of_their_mean_size": 5.1}, "CCSD(T) against ωB97M-V": {"on_each_member's_sign": {"agree": 4, "disagree": 0}, "on_each_pair's_order": {"agree": 6, "disagree": 0}, "mean_difference": 0.725, "mean_absolute_difference_as_percent_of_the_mean_size": 0.5, "mean_absolute_difference_in_changes_between_members_as_percent_of_their_mean_size": 8.1}}}, {"quantity": "the length of the bond that breaks, in Å", "methods_and_checks": ["Relaxed in PBE0-D3(BJ), in the DFT code. On 33 measured gas-phase bond lengths, PBE0-D3(BJ) is off by a mean of 0.009 Å (0.5%), and passes the marks that were set beforehand."], "members": [{"member": "GaH2(CF3) (Z = H)", "PBE0-D3(BJ)": 2.025}, {"member": "GaMe2(CF3) (Z = Me)", "PBE0-D3(BJ)": 2.037}, {"member": "Ga(CF3)3 (Z = CF3, trifluoromethyl)", "PBE0-D3(BJ)": 2.017}, {"member": "Ga(CF3)Cl2 (Z = Cl)", "PBE0-D3(BJ)": 2.012}]}]}